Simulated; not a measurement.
{"title": "Diffusion of Y through RuTi, by Ti vacancies", "series": ["Guests in RuTi, on the Ti site", "Y in intermetallic compounds, on a host atom's site"], "method": "Plane-wave PAW DFT in our DFT code, in a neutral periodic cell of the ideal crystal, of fixed size, at 0 K, with no zero-point energy or spin–orbit coupling. The learned potential PET-OMat-S 1.0 proposed starting structures, and gives none of the values. r²SCAN relaxed them with quicker settings: a 2×2×2 k-mesh, a smearing of 0.2 eV, coarser grids, larger cores for a host's late metals, and plane waves that fade out around 390 eV. r²SCAN's energies are single points at those structures, on a 5×5×5 mesh (interpolated from a coarser one) with that cutoff at 450 eV and a search for lower electronic and magnetic states, and are extrapolated from a smearing of 0.1 eV to none. PBEsol, RPBE and optB86b-vdW gave single points on the coarse mesh, with spin only where r²SCAN has moments and with those structures stretched to each one's own lattice, and take r²SCAN's correction for the mesh.", "search": "The potential found 7 forms and tried 37 paths between them. r²SCAN then made 8 relaxations, screened the saddles that could matter by single points, and made 2 climbing-image elastic bands, from bent starts. No saddle's vibrations were calculated. The search allows one vacancy, within 5.6 Å of the guest, and at most one host atom on a wrong site, so it leaves out clusters of vacancies. This is diffusion through the perfect lattice, while in a real film grain boundaries are often much faster.", "definitions": "The migration barrier is the highest saddle of the lowest path found on which the guest can travel without end, over the defect's lowest form. The pair has to travel as a whole, so the vacancy must also get round the guest, or leave it and come back. A binding energy is positive where the two attract. The activation energies are the highest saddle over the lone guest on its site, with and without the cost of making the vacancy, and hold at low temperature while few guests are paired. But where a vacancy costs less than the binding energy, most guests on these sites are paired in equilibrium, so the one with equilibrium vacancies counts from the pair, and equals the migration barrier. Clusters aren't allowed for. A guest that prefers another sort of site has to pay that difference too. A removed host atom goes to a reservoir at either of two limits. Each is where the host meets that pure element (hexagonal close-packed Ru; hexagonal close-packed Ti) or, if that comes first, where the other element's vacancies cost nothing. Each method has its own limits, which are named as in r²SCAN. These are outer bounds, which ignore antisites, the host's other compounds and any that the guest would form. A relaxation volume is by how much the defect would swell a free crystal, and directions are on the conventional cell's three axes.", "known_errors": "Against measurements, the main method's activation energies with equilibrium vacancies, taken at a pure element's chemical potential or midway between the two and not at these records' narrower limits, were 51% off on average (2.25 eV, and at worst 101% too high, for Mo in MoSi₂) for 10 cases in TiC, ZrC, NbC, NiAl, MoSi₂, TiSi₂, CoSi₂ and TiN, and 9 were too high. That misses our mark for the values. The other functionals erred alike. The cell's size and the search's limits explain a part. The rest, which wasn't tested, is probably that real samples are off stoichiometry, and diffuse by clusters of defects or along boundaries. So diffusion in a real film may be many decades faster. The barrier wasn't checked apart from the other terms. In tests, a final mesh 1.6 times as dense moved 9 barriers by 0.01 eV on average (0.4% of their size, and 0.03 eV at most), and 21 vacancies' formation energies by 0.03 eV on average (1.4% of their size, and 0.13 eV at most). Cells of twice the size moved 14 barriers by 0.09 eV on average (3.0% of their size, and 0.39 eV at most), and 12 vacancies' formation energies by 0.07 eV on average (2.3% of their size, and 0.29 eV at most). VASP in our DFT code's place moved 7 barriers by 0.01 eV on average (0.3% of their size, and 0.02 eV at most), and 4 vacancies' formation energies by 0.01 eV on average (0.3% of their size, and 0.02 eV at most). The search can miss a lower path or form. Of 53 routes that a test searched again, twice as hard and with other potentials, 4 ended with a saddle or a resting form over 0.1 eV lower, and 2 with one that much higher, by up to 23% of the barrier. Binding energies are less sure in proportion. The denser mesh moved 7 of them by 0.03 eV on average (9% of their size, and 0.06 eV at most), and the larger cells moved 10 by 0.04 eV (10%, and 0.14 eV at most).", "doubts": ["Some of these results are doubtful; see the notes after them."], "host": {"name": "RuTi", "structure": "CsCl type", "space_group": "Pm-3m (221)", "r²SCAN lattice constants, Å": [3.066, 3.066, 3.066], "r²SCAN bulk modulus, GPa": 229, "supercell": "108 sites, at least 13.01 Å from their images", "formation energy, eV per atom": {"r²SCAN": -0.85, "PBEsol": -0.75, "RPBE": -0.74, "optB86b-vdW": -0.76}, "r²SCAN mean Bader charges, e": {"Ru": -1.45, "Ti": 1.45}, "r²SCAN chemical potentials, in eV from the pure elements'": {"Ru-rich": {"Ru": 0.0, "Ti": -1.7}, "Ti-rich": {"Ru": -1.7, "Ti": 0.0}}}, "values": {"migration barrier, eV": {"r²SCAN": 2.66, "PBEsol": 2.64, "RPBE": 2.44, "optB86b-vdW": 2.56}, "vacancy's formation energy, eV": {"against pure Ti": {"r²SCAN": 3.86, "PBEsol": 3.66, "RPBE": 3.38, "optB86b-vdW": 3.44}, "Ru-rich": {"r²SCAN": 2.16, "PBEsol": 2.15, "RPBE": 1.9, "optB86b-vdW": 1.91}, "Ti-rich": {"r²SCAN": 3.86, "PBEsol": 3.66, "RPBE": 3.38, "optB86b-vdW": 3.44}}, "activation energy with equilibrium vacancies, eV": {"Ru-rich": {"r²SCAN": 4.57, "PBEsol": 4.62, "RPBE": 4.16, "optB86b-vdW": 4.31}, "Ti-rich": {"r²SCAN": 6.27, "PBEsol": 6.13, "RPBE": 5.64, "optB86b-vdW": 5.84}}, "binding energy of the lowest pair, eV": {"r²SCAN": 0.24, "PBEsol": 0.17, "RPBE": 0.19, "optB86b-vdW": 0.16}, "activation energy at a fixed concentration of vacancies, eV": {"r²SCAN": 2.41, "PBEsol": 2.47, "RPBE": 2.26, "optB86b-vdW": 2.4}, "r²SCAN binding energy of a pair 5.31 Å apart, partly with the quicker settings, eV": -0.11, "the path's highest hop that moves the guest": {"in which": "the guest moves 2.68 Å", "its top over the lowest pair, eV": {"r²SCAN": 1.7, "PBEsol": 1.71, "RPBE": 1.59, "optB86b-vdW": 1.69}}, "directions": "That barrier is for travel in all three dimensions.", "agreement": "r²SCAN, PBEsol, RPBE and optB86b-vdW put the migration barrier from 2.44 to 2.66 eV, a spread of 8% of r²SCAN's value."}, "rates": {"about": "Each is log₁₀ of a rate in s⁻¹, as ν exp(−E/kT) with that functional's energy. ν is 5.7 THz, the frequency in a sine-shaped well of the limiting hop's r²SCAN height, length and mass. That leaves out the entropy and the number of equivalent hops, which can add two or more decades, and an error of 0.1 eV is 0.75 decades at 400 °C.", "one pair's passages over the highest saddle": {"100 °C": {"r²SCAN": -23.1, "PBEsol": -22.9, "RPBE": -20.2, "optB86b-vdW": -21.8}, "400 °C": {"r²SCAN": -7.1, "PBEsol": -7.0, "RPBE": -5.5, "optB86b-vdW": -6.4}, "800 °C": {"r²SCAN": 0.3, "PBEsol": 0.4, "RPBE": 1.3, "optB86b-vdW": 0.7}}}, "the lowest form, in r²SCAN": {"form": "The guest is on a site of Ti, 0.19 Å from its centre. Empty site: Ti (2.9 Å from the guest).", "guest's nearest atoms' distances, Å": {"Ru": [2.7, 2.7, 2.7, 2.7, 2.83, 2.83, 2.83, 2.83], "Ti": [3.12, 3.12, 3.12, 3.12, 3.25]}, "guest's Bader charge, e": 1.45, "guest's Bader volume, Å³": 12.7, "guest's moment, μB": 0.0, "relaxation volume, Å³": 3.8, "atoms around the guest (x y z from it, Å)": "Ru -1.64 -1.38 -1.64; Ru -1.64 -1.38 1.64; Ru 1.64 -1.38 1.64; Ru 1.64 -1.38 -1.64; Ru -1.57 1.76 -1.57; Ru -1.57 1.76 1.57; Ru 1.57 1.76 -1.57; Ru 1.57 1.75 1.57; Ti 0.00 0.18 -3.11; Ti 0.00 0.18 3.11; Ti -3.11 0.18 0.00; Ti 3.11 0.18 0.00; Ti 0.00 3.25 0.00"}, "the highest saddle, in r²SCAN": {"on a hop in which": "an atom of Ti moves 2.88 Å", "that atom's nearest atoms' distances, Å": {"Ru": [2.35, 2.35, 2.38, 2.38]}, "guest's nearest atoms' distances, Å": {"Ru": [2.72, 2.72, 2.74, 2.74, 2.79, 2.79, 2.8, 2.8], "Ti": [3.11, 3.13, 3.14, 3.14, 3.2, 3.33]}, "guest's Bader charge, e": 1.46, "guest's Bader volume, Å³": 12.5, "guest's moment, μB": 0.0, "relaxation volume, Å³": 8.7, "atoms around the guest (x y z from it, Å)": "Ru 1.46 -1.63 -1.61; Ru 1.46 1.63 -1.61; Ru 1.35 -1.75 1.62; Ru 1.35 1.75 1.62; Ru -1.69 1.57 -1.57; Ru -1.69 -1.57 -1.57; Ru -1.69 1.58 1.58; Ru -1.69 -1.58 1.58; Ti -0.10 0.00 -3.11; Ti -0.04 0.00 3.13; Ti -0.12 3.14 -0.01; Ti -0.13 -3.14 -0.01; Ti -3.20 0.00 0.00; Ti 2.97 0.00 1.51"}, "path": {"about": "Energies here are r²SCAN's with the quicker settings, over form A, which is the lowest with the final ones. These hops can be repeated without end, and each round advances the guest by 2.17 Å along [0 1 1] on average.", "forms": {"A": {"energy, eV": 0.0, "form": "The guest is on a site of Ti, 0.19 Å from its centre. Empty site: Ti (2.9 Å from the guest)."}, "B": {"energy, eV": 0.3, "form": "The guest is on a site of Ti, 0.02 Å from its centre. Empty site: Ti (4.3 Å from the guest)."}}, "hops": [{"from": "A", "to": "B", "in which": "an atom of Ti moves 2.88 Å", "top, eV": 2.66}, {"from": "B", "to": "A", "in which": "an atom of Ti moves 2.88 Å", "top, eV": 2.66}, {"from": "A", "to": "A", "in which": "the guest moves 2.68 Å", "top, eV": 1.68}]}, "notes_on_the_results": {"doubts": ["A host atom's hop limits the path, and atoms can take wrong sites well under its top. Cycles with two host atoms on wrong sites weren't tried, so the barrier is an upper bound."]}, "run_times": ["r²SCAN relaxation of the perfect supercell, in our DFT code (108 atoms): 68 s on 16 vCPUs (AMD EPYC).", "r²SCAN single points at the full cutoff, on the fine mesh with a search for lower electronic states, and on the coarse mesh, in our DFT code, 2 runs (107 to 108 atoms): 961 to 984 s each on 16 vCPUs (AMD EPYC).", "single points in PBEsol, RPBE, optB86b-vdW, in our DFT code, 2 runs (107 to 108 atoms): 192 to 217 s each on 8 vCPUs (AMD EPYC).", "relaxations of a reference crystal or molecule in each functional, in our DFT code, 8 runs (2 atoms): 6 to 14 s each on 8 vCPUs (AMD EPYC).", "a search for forms and paths with the learned potential PET-OMat-S 1.0, which only proposes structures (107 atoms): 411 s on 8 vCPUs (AMD EPYC).", "a stretch of the search for the lowest path, which is many r²SCAN relaxations and elastic bands, in our DFT code (107 atoms): 53 s on one H100.", "r²SCAN single points at the full cutoff, on the fine mesh with a search for lower electronic states, and on the coarse mesh, in our DFT code, 4 runs (107 to 108 atoms): 43 to 49 s each on one H100.", "single points in PBEsol, RPBE, optB86b-vdW, in our DFT code, 2 runs (107 to 108 atoms): 18 to 21 s each on one H100.", "a search for single sites' forms with the learned potential PET-OMat-S 1.0, which only proposes structures, 2 runs (107 to 108 atoms): 39 to 243 s each on 4 vCPUs (AMD EPYC, Intel Xeon).", "r²SCAN relaxations of one site, in our DFT code, 2 runs (107 to 108 atoms): 139 to 157 s each on 8 vCPUs (AMD EPYC, AMD EPYC 9755)."]}